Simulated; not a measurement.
{"formula": "C20H31N8O11V3Zn2", "space_group": "P1", "property": "surface energy and band edges", "of": {"face": "(0 1 0)", "terminations": ["half a plane of H, with N at 0.45 Å beneath it as cut", "C, with O at 0.09 Å, 3 H (out of 4 H) at 0.29 Å and N at 0.44 Å beneath it as cut"]}, "method": {"name": "r²SCAN+rVV10 on a slab, with HSE06 for the band edges that are marked so", "program": "dft", "known_error": "In our tests on ten faces, ionisation energies were on average 0.4 eV off in HSE06 and 0.8 in r²SCAN, and up to 1.1 and 1.7 too low (MgO), and seven faces' affinities 0.3 and 0.4 eV off on average, and up to 0.9 and 1.2; the surface energy is untested."}, "notes": ["The band edges given are the crystal's own.", "Broken C–C bonds may be left dangling, and a face that rebonds can have a far lower energy and other band edges.", "The surface stress is rough: in our test on one face of a metal, it went from 0.8 to 1.9 N/m with the mesh and the thickness.", "The cut isn't flat, but goes round some atoms.", "The cut breaks 1.3 C–C (1.52 Å) and 1.3 Zn–N (1.99 Å) bonds per nm², for the two new faces together.", "The slab's two sides differ, so its energy and stress are their means, and any pair of numbers is in the order of the terminations.", "The slab is bare and stoichiometric. A learned potential (PET-OMat) chose its cut and starting positions, from which r²SCAN+rVV10 relaxed it, with its middle held. A reconstruction may have been missed.", "The remaining notes are on the crystal's structure and ground state.", "The gap in r²SCAN+rVV10 is typically 20 to 30% too narrow, by our tests."], "caution": "Some of these results are doubtful; see the notes after them.", "structure": {"cell": {"a": 8.271, "b": 9.644, "c": 9.69, "alpha": 67.17, "beta": 83.82, "gamma": 83.66}, "sites": [["Zn", "1a", 0.0072, 0.0034, -0.0042], ["Zn", "1a", 0.2169, 0.2084, 0.6722], ["V", "1a", 0.1379, 0.9358, 0.5697], ["V", "1a", 0.4255, 0.1043, 0.3488], ["V", "1a", 0.847, 0.1006, 0.3066], ["C", "1a", 0.0145, 0.4091, 0.4161], ["C", "1a", 0.0389, 0.5091, 0.5777], ["C", "1a", 0.1986, 0.6959, 0.0519], ["C", "1a", 0.2305, 0.8005, 0.2083], ["C", "1a", 0.2863, 0.5927, 0.1642], ["C", "1a", 0.3928, 0.5967, 0.3985], ["C", "1a", 0.455, 0.3088, 0.8088], ["C", "1a", 0.5444, 0.9228, 0.9279], ["C", "1a", 0.5514, 0.6402, 0.8043], ["C", "1a", 0.5871, 0.2397, 0.6374], ["C", "1a", 0.5693, 0.636, 0.3711], ["C", "1a", 0.5773, 0.8078, 0.7316], ["C", "1a", 0.6507, 0.9695, 0.9965], ["C", "1a", 0.6824, 0.373, 0.9178], ["C", "1a", 0.6656, 0.5755, 0.261], ["C", "1a", 0.6996, 0.2797, 0.7058], ["C", "1a", 0.7081, 0.5409, 0.8509], ["C", "1a", 0.7952, 0.8794, 0.8455], ["C", "1a", 0.8428, 0.6124, 0.2327], ["C", "1a", 0.9482, 0.6116, 0.4681], ["O", "1a", 0.0874, 0.1892, 0.8651], ["O", "1a", 0.1372, 0.3624, 0.0274], ["O", "1a", 0.0935, 0.7636, 0.6612], ["O", "1a", 0.1748, 0.0057, 0.6972], ["O", "1a", 0.3159, 0.9366, 0.4468], ["O", "1a", 0.3532, 0.2261, 0.4239], ["O", "1a", 0.3887, 0.1729, 0.1709], ["O", "1a", 0.641, 0.0595, 0.3718], ["O", "1a", 0.8574, 0.2817, 0.2157], ["O", "1a", 0.9173, 0.0127, 0.1919], ["O", "1a", 0.9699, 0.0422, 0.4632], ["N", "1a", 0.0801, 0.3838, 0.5432], ["N", "1a", 0.164, 0.8251, 0.0814], ["N", "1a", 0.3053, 0.6612, 0.2617], ["N", "1a", 0.4342, 0.2584, 0.7029], ["N", "1a", 0.6136, 0.3229, 0.8139], ["N", "1a", 0.638, 0.8665, 0.8327], ["N", "1a", 0.8073, 0.9423, 0.9435], ["N", "1a", 0.9329, 0.5459, 0.3674], ["H", "1a", 0.0229, 0.3334, 0.3576], ["H", "1a", 0.0354, 0.3426, 0.0907], ["H", "1a", 0.0788, 0.5188, 0.6755], ["H", "1a", 0.1066, 0.2533, 0.918], ["H", "1a", 0.1581, 0.6854, 0.9544], ["H", "1a", 0.2207, 0.2938, 0.0907], ["H", "1a", 0.2263, 0.8787, 0.2639], ["H", "1a", 0.3316, 0.4773, 0.1868], ["H", "1a", 0.3272, 0.6389, 0.4799], ["H", "1a", 0.3601, 0.3335, 0.8831], ["H", "1a", 0.3858, 0.4749, 0.4402], ["H", "1a", 0.4131, 0.928, 0.9345], ["H", "1a", 0.4622, 0.6196, 0.9008], ["H", "1a", 0.463, 0.8731, 0.6941], ["H", "1a", 0.4953, 0.6124, 0.7218], ["H", "1a", 0.5746, 0.7586, 0.3317], ["H", "1a", 0.6045, 0.1982, 0.5481], ["H", "1a", 0.599, 0.3442, 0.0185], ["H", "1a", 0.612, 0.6255, 0.1522], ["H", "1a", 0.625, 1.0224, 0.077], ["H", "1a", 0.6227, 0.5863, 0.4801], ["H", "1a", 0.6595, 0.4532, 0.3001], ["H", "1a", 0.6647, 0.8318, 0.6339], ["H", "1a", 0.7623, 0.5655, 0.9363], ["H", "1a", 0.7981, 0.3069, 0.9482], ["H", "1a", 0.7979, 0.5648, 0.7547], ["H", "1a", 0.8308, 0.2771, 0.6922], ["H", "1a", 0.8516, 0.7339, 0.1917], ["H", "1a", 0.8951, 0.8407, 0.7847], ["H", "1a", 0.9054, 0.5712, 0.1497], ["H", "1a", 0.8978, 0.7247, 0.4499]], "relaxed_in": "r²SCAN+rVV10", "starting_structure": "a measured one from the Crystallography Open Database", "slab": {"atoms": 225, "thickness_A": 26.6, "surface_cell": {"a": 8.27, "b": 9.69, "gamma": 96.2}}}, "values": {"mean_surface_energy_J_per_m2": null, "ionisation_energy_eV": [6.23, 6.69], "electron_affinity_eV": [3.64, 4.1], "ionisation_energy_hse06_eV": [6.7, 7.11], "electron_affinity_hse06_eV": [3.25, 3.66], "work_function_eV": [4.27, 4.73], "mean_tensile_surface_stress_averaged_over_directions_N_per_m": 0.3, "outer_atoms_move_out_from_slab_middle_A": [{"H": 0.07}, {"C": -0.16}]}, "ground_state": {"method": "r²SCAN+rVV10", "program": "dft", "energy_above_hull_meV_per_atom": 135, "magnetic_order": "none"}, "notes_on_the_results": {"notes": ["Relaxed in a learned potential, the crystal would itself distort in this face's cell. That may have lowered the surface energy by up to 0.14 J/m², so it isn't given as a value. The slab's free planes may have distorted too, so its other values are less sure.", "Relaxing moves H atoms by up to 1.4 Å, so the values are of a face that has rearranged, and may no longer end as it was cut.", "The slab has no gap, because its faces have states of their own or charge passes between them. Moments or a larger reconstruction could open a gap and lower the energy.", "HSE06 was run on a mesh that is coarse for a slab with no gap, so its band edges are less sure.", "Another cut of this face, which the learned potential puts about as low or lower, wasn't calculated to the end or failed a check.", "The remaining notes are on the crystal's structure and ground state.", "Its volume ends 6% smaller than in the measured structure from which it began."]}, "run_times": {"this_property": ["The learned potential PET-OMat, first guess at the structure, which DFT may not use (75 atoms): 74 s on 4 vCPUs (AMD EPYC).", "The learned potential PET-OMat, screening and relaxations of candidate slabs, 10 runs: from 6 s (at most 128 atoms) to 25 min (at most 200 atoms, 11 faces) on 16 vCPUs, summing to 66 min.", "r²SCAN+rVV10 single point, 23 runs: from 15 s (75 atoms, 16 k-points) to 11 min (225 atoms, 42 k-points, cell with vacuum) on 16 vCPUs, summing to 91 min.", "r²SCAN+rVV10 relaxation in a fixed cell, 6 runs (cell with vacuum): from 1.8 min (150 atoms, 4 k-points, 14 steps) to 32 min (225 atoms, 16 k-points, 36 steps) on 16 vCPUs (AMD EPYC), summing to 60 min.", "HSE06 single point with band energies (75 atoms, 12 k-points, bands at 1 k-point): 46 s on 32 vCPUs (AMD EPYC).", "r²SCAN+rVV10 single point with band energies, 3 runs: from 12 s (75 atoms, 12 k-points, bands at 1 k-point) to 7.8 min (225 atoms, 30 k-points, bands at 14 k-points, cell with vacuum) on 16 vCPUs (AMD EPYC), summing to 8.4 min.", "HSE06 single point (150 atoms, 9 k-points, cell with vacuum): 10 min on 16 vCPUs (AMD EPYC).", "Together these used 63 vCPU-hours.", "These runs were for 5 cuts of its faces together."]}}